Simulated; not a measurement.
{"formula": "TiGeO4", "space_group": "I-4m2", "property": "large polarons", "method": {"name": "r²SCAN, by Fröhlich's model and Feynman's solution of it, from the band masses, the Born charges and the vibrations at Γ", "program": "dft", "known_error": "In our tests on six simple semiconductors and halides, the electrons' coupling lay within 20% of the value that follows from measurements in five (listed by Devreese, arXiv:cond-mat/0004497) and was half of it in CuCl (whose measured phonon we took from memory), and holes, edges of d or f bands and compounds of Pb, Bi or Po weren't tested."}, "notes": ["Masses are in electron masses, at the polar phonons' energy from each band edge, and α is the Fröhlich coupling. The model leaves out short-range forces, which can trap a carrier whatever its α.", "Here k is in the reciprocal vectors of the cell that is given.", "The remaining notes are on the crystal's structure and ground state.", "The gap in r²SCAN is typically 20 to 30% too narrow, by our tests."], "caution": "Some of these results are doubtful; see the notes after them.", "values": {"electron_frohlich_coupling": 2.23, "electron_polaron_binding_meV": 215, "electron_polaron_mass_m_e": 2.4, "hole_frohlich_coupling": 2.8, "hole_polaron_binding_meV": 274, "hole_polaron_mass_m_e": 7.0, "mean_longitudinal_polar_phonon_meV": 94}, "structure": {"cell": {"a": 3.702, "c": 9.611}, "sites": [["Ti", "2a", 0, 0, 0], ["Ge", "2c", 0, 0.5, 0.25], ["O", "4e", 0, 0, 0.2089], ["O", "4f", 0, 0.5, 0.0539]], "relaxed_in": "r²SCAN", "starting_structure": "a calculated one from the Alexandria database"}, "ground_state": {"method": "r²SCAN", "program": "dft", "energy_above_hull_meV_per_atom": 57, "magnetic_order": "none"}, "notes_on_the_results": {"notes": ["ε∞ is 4.86 and ε₀ is 16.4, and 1/ε∞ − 1/ε₀, as a mean over directions, is 0.144. The longitudinal polar modes that screen most lie at about 98 meV.", "Electrons, at Γ: the conductivity mass is 1.2, and α uses ⟨√m⟩² = 1.7. Summed over the polar modes, α is 2.23, and with a mean phonon of 94 meV the length √(ħ/2mω) is 4.9 Å. That is only a few atomic spacings, so the model's values are rough, and the carrier may well trap itself and hop. The polaron is bound by 215 meV, and its mass is 2.4. With the band's anisotropy, the coupling adds to the polaron's mass, to first order, as α = 3.20 would in a round band. By direction and band, the masses run from about 0.76 to 110 or more, so one mass stands for them only roughly. Many carriers would lie further from the edge than the band was followed, so the conductivity mass and the polaron's mass are rough.", "Holes, at the zone-boundary point k = (0.5, 0.5, 0.5): the conductivity mass is 3.9, and α uses ⟨√m⟩² = 2.6. Summed over the polar modes, α is 2.80, and with a mean phonon of 94 meV the length √(ħ/2mω) is 4.0 Å. The polaron is bound by 274 meV, and its mass is 7.0. So heavy a carrier, with so short a length, may really be a small polaron, which this model doesn't describe.", "Each band within 0.12 eV of an edge is calculated out to 0.4 Å⁻¹ from it, and interpolated smoothly between the calculated directions. The conductivity mass is from the carriers' mean squared speed in those bands, by Boltzmann's weights. Their kT is set to two fifths of the phonons' energy, so that a parabolic band's current would be carried at that energy.", "For the coupling and the range of masses, a band is taken as a parabola in each direction, which understates α and the polaron's mass where it flattens further out. Where it doesn't reach the phonons' energy, the parabola is fitted where it comes nearest to that, and is rough. In the coupling, a split-off band counts by its Boltzmann factor at 300 K, or is left out if it's over 0.04 eV away and flat in some direction. A polaron's mass is the conductivity mass times the factor that Feynman's whole solution gives for the ellipsoid that best fits its band."]}, "run_times": {"this_property": ["r²SCAN DFPT Γ-point phonons, permittivity and Born charges with their ground state (6 atoms, 147 k-points, further k-points of its own for the field's response): 23 s on 4 vCPUs (AMD EPYC).", "r²SCAN single point with band energies, 2 runs (6 atoms, 147 k-points, bands at 49 k-points): 6 to 8 s each on 4 vCPUs (AMD EPYC).", "r²SCAN single point with band energies (6 atoms, 147 k-points, bands at 169 k-points): 9 s on 4 vCPUs (Intel Xeon).", "Together these used 3.1 vCPU-minutes."]}}